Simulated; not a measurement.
{"series": "Ti(C6H6)* (C6H6 is benzene, C6H6), on the clean faces of conductors", "what_changes": "the face", "about": "These values are gathered from the members' own records, and the series may have further members that aren't given here. A pair of members is compared in the methods that have both. The methods disagree on it if two put it in opposite orders, each by more than any stated margin, and it's otherwise too close to tell if one is within that margin. Signs are counted likewise. A percentage is null where the mean size is within the margin. Agreement between methods doesn't show that they're right.", "quantities": [{"quantity": "the energy of Ti(solid) + 6 CH4(g) → Ti(C6H6)* + 9 H2(g), in eV", "methods_and_checks": ["Plane-wave PAW DFT. rev-vdW-DF2 made the structures and vibrations, from starts that learned potentials proposed, and r²SCAN+rVV10, optB88-vdW and RPBE are single points on those structures. optB88-vdW is close kin to rev-vdW-DF2, so their agreement shows little, and RPBE has no dispersion, so it binds large fragments too weakly. A star marks what is adsorbed. Each fragment is alone in its cell on a clean face, where a film that grows is crowded and rough. Energies are electronic, with no zero-point energy unless they say so. Against 9 binding energies of H, O and small molecules on Ru, Rh and Ir, derived from measurements, the mean absolute error was 0.33 eV (29% of the mean size) in rev-vdW-DF2, 0.49 (43%) in r²SCAN+rVV10, 0.33 (29%) in optB88-vdW and 0.29 (25%) in RPBE. In rev-vdW-DF2, all of them were too strong. RPBE's error is mostly that of NH₃ and two alkanes, which it binds too weakly or not at all. In rev-vdW-DF2, 7 differences between them of over 0.2 eV (0.61 on average) were 25% off, and 100% had the right sign. So rev-vdW-DF2 missed our pass mark (0.2 eV and 25%, with differences under 50% off and 85% right in sign). Trends between faces are barely tested. No measured case had a halogen, a precursor or a large ligand, or was on Mo or a compound. In all 26 whole reactions that were checked against tabulated enthalpies (of metal halides, carbonyls and RuO₄), all four methods put the way from the gaseous precursor to the film too far uphill, by a mean 1.6 to 1.9 eV a molecule (47% to 57% of the mean size). Their spread doesn't show this error, and how it's shared among the steps is unknown."], "members": [{"member": "Al₃Ti(110)", "rev-vdW-DF2": 4.78, "r²SCAN+rVV10": 5.46, "optB88-vdW": 4.75, "RPBE": 6.22}, {"member": "C49-TiSi₂(021)", "rev-vdW-DF2": 3.71, "r²SCAN+rVV10": 4.34, "optB88-vdW": 3.7, "RPBE": 5.41}, {"member": "C54-TiSi₂(111)", "rev-vdW-DF2": 4.16, "r²SCAN+rVV10": 4.91, "optB88-vdW": 4.1, "RPBE": 5.8}, {"member": "C54-TiSi₂(131)", "rev-vdW-DF2": 4.26, "r²SCAN+rVV10": 4.97, "optB88-vdW": 4.2, "RPBE": 6.0}, {"member": "TiN(100)", "rev-vdW-DF2": 6.15, "r²SCAN+rVV10": 6.91, "optB88-vdW": 5.98, "RPBE": 7.86}, {"member": "TiSi(210)", "rev-vdW-DF2": 5.1, "r²SCAN+rVV10": 5.87, "optB88-vdW": 5.07, "RPBE": 6.8}, {"member": "Ti₅Si₃(0001)", "note": "It has no spin in r²SCAN+rVV10, which would make the slab a stronger magnet. Its energy includes rev-vdW-DF2's change with spin less the clean slab's, of -0.04 eV. It had the program's warning on its electronic state: unconfirmed state.", "rev-vdW-DF2": 4.05, "r²SCAN+rVV10": 4.79, "optB88-vdW": 4.09, "RPBE": 6.15}, {"member": "γ-TiAl(110)", "note": "It has a moment, but r²SCAN+rVV10 would make the whole slab a magnet. So that method ran without spin, and its energy includes rev-vdW-DF2's change with spin, of -0.01 eV. It has a moment in RPBE that differs from rev-vdW-DF2's by over 2 μB, so that energy may include the slab's own magnetism.", "rev-vdW-DF2": 4.5, "r²SCAN+rVV10": 5.24, "optB88-vdW": 4.45, "RPBE": 6.0}], "agreement": {"margin": 0.05, "all methods but RPBE": {"on_each_member's_sign": {"agree": 8, "disagree": 0}, "on_each_pair's_order": {"agree": 27, "disagree": 0, "too_close_to_tell": 1}}, "all methods": {"on_each_member's_sign": {"agree": 8, "disagree": 0}, "on_each_pair's_order": {"agree": 24, "disagree": 3, "too_close_to_tell": 1}}, "r²SCAN+rVV10 against rev-vdW-DF2": {"on_each_member's_sign": {"agree": 8, "disagree": 0}, "on_each_pair's_order": {"agree": 28, "disagree": 0}, "mean_difference": 0.723, "mean_absolute_difference_as_percent_of_the_mean_size": 15.7, "mean_absolute_difference_in_changes_between_members_as_percent_of_their_mean_size": 6.1}, "optB88-vdW against rev-vdW-DF2": {"on_each_member's_sign": {"agree": 8, "disagree": 0}, "on_each_pair's_order": {"agree": 27, "disagree": 0, "too_close_to_tell": 1}, "mean_difference": -0.0462, "mean_absolute_difference_as_percent_of_the_mean_size": 1.2, "mean_absolute_difference_in_changes_between_members_as_percent_of_their_mean_size": 7.5}, "RPBE against rev-vdW-DF2": {"on_each_member's_sign": {"agree": 8, "disagree": 0}, "on_each_pair's_order": {"agree": 24, "disagree": 3, "too_close_to_tell": 1}, "mean_difference": 1.69, "mean_absolute_difference_as_percent_of_the_mean_size": 36.9, "mean_absolute_difference_in_changes_between_members_as_percent_of_their_mean_size": 24.7}}}]}